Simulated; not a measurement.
{"formula": "Sc4SnC2Sb", "space_group": "P-6m2", "property": "Mössbauer parameters", "of": {"nucleus": "121Sb"}, "method": {"name": "r²SCAN", "program": "dft", "known_error": "In our tests its isomer shifts missed 16 measured ones by 0.5 mm/s on average, and its quadrupole couplings missed 83 measured ones of various elements, three of them Sb's, by 10% in the median."}, "notes": ["The parameters are for atoms at rest. Velocities are for the γ ray of 37.13 keV. The coupling is eQVzz, for the ground level's tabulated quadrupole moment Q of −543 mb (Stone, IAEA, INDC(NDS)-0833, 2021).", "The isomer shift is against InSb, from the density at the nucleus by a straight line that is fitted to the measured shifts of 16 sites. In our tests that line put InSb itself at +0.47 mm/s, and not at zero. How well it ranks similar crystals hasn't been tested.", "Spin–orbit coupling is left out, which can move the gradients at and beside Sn and Sb. In our tests it moved some heavy elements' by next to nothing, and Bi's in Bi₂Se₃ by over half."], "structure": {"cell": {"a": 3.399, "c": 14.494}, "sites": [["Sc", "2g", 0, 0, 0.3362], ["Sc", "2h", "1/3", "2/3", 0.1703], ["Sn", "1a", 0, 0, 0], ["C", "2i", "2/3", "1/3", 0.2544], ["Sb", "1d", "1/3", "2/3", 0.5]], "relaxed_in": "r²SCAN", "starting_structure": "a calculated one from the Open Quantum Materials Database"}, "values": {"sites": {"Sb": {"isomer_shift_mm_per_s": -0.66, "quadrupole_coupling_mm_per_s": 15.31, "Vzz_1e21_V_per_m2": -34.9, "asymmetry": 0, "Vzz_axis": "along c"}}}, "ground_state": {"method": "r²SCAN", "program": "dft", "energy_above_hull_meV_per_atom": 12, "magnetic_order": "none"}, "notes_on_the_results": {"notes": ["By Löwdin's projections, Sb's valence shell holds 1.69 s and 3.68 p electrons, of which the p orbital along the axis of Vzz holds 1.47 electrons, and the two across it 1.11 each on average. These counts move charge from anions to cations, so they compare only between sites with like neighbours, and to about 0.03 electron. In our tests such counts followed large changes of a gradient, but not always those of about 10%. In a few test crystals an s electron was worth about −19 mm/s of shift, and a p electron +1."]}, "run_times": {"this_property": ["r²SCAN single point with electric field gradients (8 atoms, 3,456 k-points): 16 s on 16 vCPUs (AMD EPYC).", "r²SCAN single point with electric field gradients (8 atoms, 1,805 k-points): 23 s on 4 vCPUs (AMD EPYC).", "r²SCAN single point (8 atoms, 900 k-points): 25 s on 4 vCPUs (AMD EPYC).", "Together these used 7.5 vCPU-minutes."]}}